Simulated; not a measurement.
{"formula": "Pb(HF)2(AsF6)2", "space_group": "P-1", "property": "spin–orbit splittings at the band edges", "method": {"name": "r²SCAN with spin–orbit coupling", "program": "dft", "known_error": "In our tests on 11 semiconductors with no atom heavier than tellurium, r²SCAN's split-off energies were typically 5% under the measured ones (in Carrier and Wei, arXiv:cond-mat/0403409), while its gaps are usually too narrow, and its spin splittings have had only one test against measurement (Sakano et al., arXiv:1205.3005)."}, "notes": ["The bands, and so the gap, were made self-consistent with spin–orbit coupling, with no atom moved.", "The crystal has an inversion, which with time reversal keeps every level twofold, so no band's spins are split.", "Coordinates of k are in the reciprocal axes of the conventional cell.", "The remaining notes are on the crystal's structure and ground state.", "Without spin–orbit coupling, the gap in r²SCAN+rVV10 of a halide of Tl or Pb is typically about 10% too narrow.", "With spin–orbit coupling a gap in r²SCAN+rVV10 is usually too narrow, so it needn't be nearer the real one than the gap without."], "caution": "The crystal's structure or ground state is in some doubt; see the notes after the results.", "structure": {"cell": {"a": 4.939, "b": 7.298, "c": 7.568, "alpha": 94.89, "beta": 78.79, "gamma": 76.38}, "sites": [["Pb", "1a", 0, 0, 0], ["As", "2i", 0.3822, 0.3241, 0.259], ["H", "2i", 0.0927, 0.3516, 0.799], ["F", "2i", 0.0797, 0.4268, 0.1764], ["F", "2i", 0.1783, 0.3158, 0.4648], ["F", "2i", 0.1826, 0.2227, 0.8054], ["F", "2i", 0.3403, 0.0969, 0.1784], ["F", "2i", 0.3055, 0.7997, 0.6835], ["F", "2i", 0.4059, 0.6891, 0.9614], ["F", "2i", 0.4322, 0.5413, 0.3203]], "relaxed_in": "r²SCAN+rVV10", "starting_structure": "a guess, made by putting other elements into another crystal's structure, and relaxing or resizing it with learned potentials"}, "values": {"r²SCAN_gap_without_the_coupling_eV": 6.15, "r²SCAN_gap_with_the_coupling_eV": 5.88, "valence_top_at": "near k = (0.25, −0.33, 0.17)", "conduction_bottom_at": "zone-boundary point k = (0, 0.5, 0)", "valence_spin_splitting_meV": 0, "valence_spin_splitting_coefficient_α_eV_Å": 0, "conduction_spin_splitting_meV": 0, "conduction_spin_splitting_coefficient_α_eV_Å": 0}, "ground_state": {"method": "r²SCAN+rVV10", "program": "dft", "energy_above_hull_meV_per_atom": 15, "magnetic_order": "none"}, "notes_on_the_results": {"notes": ["Without the coupling, neither edge is a threefold level that lies clear of the other bands, so no split-off energy is given.", "The remaining notes are on the crystal's structure and ground state.", "The crystal's relaxation moved far from the starting structure."]}, "run_times": {"this_property": ["r²SCAN single point (19 atoms, 45 k-points): 13 s on 4 vCPUs (Intel Xeon).", "r²SCAN single point (19 atoms, 168 k-points): 25 s on 16 vCPUs (Intel Xeon).", "r²SCAN single point with band energies, 2 runs (19 atoms, 45 k-points): 7 s (bands at 147 k-points) and 7 s (bands at 37 k-points) on 16 vCPUs.", "r²SCAN+SOC single point with band energies (19 atoms, 45 k-points, with a search for the band edges over many further k-points): 17 s on 16 vCPUs (Intel Xeon).", "Together these used 16 vCPU-minutes."]}}